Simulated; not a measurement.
{"formula": "BaZn3Sb3", "space_group": "R-3", "property": "relaxed structure and formation energy", "method": {"name": "r²SCAN+rVV10", "program": "dft"}, "notes": ["A learned potential took the relaxation's first steps, and DFT finished it. No distortion of lower symmetry was looked for, except any that an order of spins or orbitals brings, so the crystal may be unstable against one.", "The values with spin–orbit coupling rest on a further run, with no atom moved. All the others leave it out.", "The hull is built from a list of measured and predicted phases of these elements, in the same method. Most of those were relaxed by a learned potential and then loosely by DFT, which in a few left the potential's cell as it was.", "The states at the Fermi level are averaged over about 0.1 eV.", "The formation energy is relative to bcc Ba, hcp Zn and rhombohedral Sb.", "Our list of phases has no other structure of this formula, so none was compared."], "structure": {"cell": {"a": 7.561, "c": 24.75}, "sites": [["Ba", "6c", 0, 0, 0.1668], ["Zn", "18f", -0.0003, 0.3459, 0.6303], ["Sb", "18f", 0.0001, 0.3193, 0.407]], "relaxed_in": "r²SCAN+rVV10", "before_relaxation": {"source": "a calculated one from the Alexandria database", "space_group": "R-3", "cell": {"a": 7.706, "c": 24.984}, "sites": [["Ba", "6c", 0, 0, 0.1664], ["Zn", "18f", 0.0006, 0.3464, 0.6294], ["Sb", "18f", 0.0008, 0.3205, 0.407]]}}, "values": {"formation_energy_eV_per_atom": -0.385, "energy_above_hull_meV_per_atom": 108, "cohesive_energy_eV_per_atom": 2.62, "band_gap_eV": 0.0, "states_at_fermi_level_per_eV_per_atom": 0.33, "unenhanced_sommerfeld_coefficient_mJ_per_K2_per_mol_of_atoms": 0.77, "density_g_per_cm3": 5.68, "volume_Å3_per_atom": 29.17, "magnetic_order": "none", "formation_energy_with_spin_orbit_eV_per_atom": -0.389, "band_gap_with_spin_orbit_eV": 0.0, "states_at_fermi_level_with_spin_orbit_per_eV_per_atom": 0.32, "dimensions_of_bonding": 3, "is_polar": false, "nearest_neighbours_Å": {"Zn–Sb": 2.68, "Ba–Sb": 3.45}, "neighbours": {"Ba": "6 Sb (3 at 3.45 and 3 at 3.46 Å) [octahedron, angles 80 to 102°]", "Zn": "4 Sb (1 at 2.68, 2 at 2.69 and 1 at 2.73 Å) and 3 Zn (2 at 3.06 and 1 at 3.18 Å)", "Sb": "4 Zn (1 at 2.68, 2 at 2.69 and 1 at 2.73 Å) and 2 Ba at 3.45 and 3.46 Å"}, "lowest_mixture_of_other_formulas": [{"formula": "BaZn2Sb2", "space_group": "Pnma", "share_of_atoms": 0.714, "formation_energy_eV_per_atom": -0.667, "structure_is_from": "the Materials Project"}, {"formula": "ZnSb", "space_group": "Pbca", "share_of_atoms": 0.286, "formation_energy_eV_per_atom": -0.055, "structure_is_from": "the Materials Project"}], "energy_above_that_mixture_meV_per_atom": 108}, "notes_on_the_results": {"notes": ["No lower state came from starting with parallel spins."], "on_the_method": {"known_error": "On compounds with a large volume per atom in our tests, it missed measured formation enthalpies by 0.06 eV per atom and volumes by 1.7% on average. Its competing phases and elements may have used any of our builds. Put on one zero, their energies agreed within 0.13 meV per atom in nine of ten, but about one magnetic run in fifty ended in another state."}}, "run_times": {"relaxation_and_ground_state": ["The learned potential PET-MAD, first guess at the structure, which DFT may not use (14 atoms): 14 s on 4 vCPUs (AMD EPYC).", "r²SCAN+rVV10 single point (14 atoms, 25 k-points, spin-polarised): 19 s on 4 vCPUs (Intel Xeon).", "r²SCAN+rVV10 single point, 4 runs (14 atoms): from 9 s (98 k-points, light settings) to 21 s (245 k-points) on 16 vCPUs (Intel Xeon), summing to 65 s.", "r²SCAN+rVV10 relaxation (14 atoms, 100 k-points, 5 steps): 15 s on 16 vCPUs (Intel Xeon).", "r²SCAN+rVV10 single point with band energies (14 atoms, 128 k-points, bands at 112 k-points): 28 s on 16 vCPUs (Intel Xeon).", "r²SCAN+rVV10 single point with density of states (14 atoms, 4×4×4 k-mesh, 8×8×8 k-mesh for the density of states): 19 s on 16 vCPUs (Intel Xeon).", "r²SCAN+rVV10+SOC single point with density of states (14 atoms, 4×4×4 k-mesh, 8×8×8 k-mesh for the density of states): 78 s on 16 vCPUs (Intel Xeon).", "Together these used 57 vCPU-minutes."]}}